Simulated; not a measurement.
{"formula": "MgRh2SnO6", "space_group": "R3", "property": "band gap under pressure", "method": {"name": "r²SCAN, from cells of slightly less and more volume with the shape and atoms relaxed, at 0 K", "program": "dft", "known_error": "In our tests of r²SCAN on nine mostly stiff crystals without moments, the gap's dE/d ln V was on average 1.0 eV from the measured one and its dE/dP 7 meV per GPa, though a soft crystal's error per GPa can be many times that."}, "notes": ["The slopes leave out spin–orbit coupling, which can change them.", "The remaining notes are on the crystal's structure and ground state.", "In our tests on compounds of Rh, Ir, Pd, Pt or Au with oxygen or a halogen, the gap in r²SCAN was typically 30 to 50% narrower than HSE06's, which may itself be too wide."], "structure": {"cell": {"a": 5.208, "c": 13.91}, "sites": [["Mg", "3a", 0, 0, 0], ["Rh", "3a", 0, 0, 0.2031], ["Rh", "3a", 0, 0, 0.7028], ["Sn", "3a", 0, 0, 0.5009], ["O", "9b", 0.0363, 0.6701, 0.2721], ["O", "9b", 0.0356, 0.3656, 0.7731]], "relaxed_in": "r²SCAN", "starting_structure": "a calculated one from the Alexandria database"}, "values": {"gap_slope_with_pressure_meV_per_GPa": 14.8, "gap_slope_with_log_volume_eV": -3.0, "least_direct_gap_slope_with_log_volume_eV": -3.01, "hydrostatic_bulk_modulus_GPa": 203}, "ground_state": {"method": "r²SCAN", "program": "dft", "energy_above_hull_meV_per_atom": 19, "band_gap_eV": 1.58, "band_gap_with_spin_orbit_eV": 1.53, "magnetic_order": "none"}, "notes_on_the_results": {"notes": ["With 2% less and more volume (steps of 0.02 in ln V), and the shape and atoms relaxed, the pressure changes by +4.24 and −3.87 GPa, which is a bulk modulus of 203 GPa. Each 1% of volume changes a by 0.27% and c by 0.47%.", "The r²SCAN gap changes by +61 meV when squeezed and by −59 meV when stretched, so dE/d ln V is −3.00 eV and dE/dP is 14.8 meV per GPa.", "The least direct gap changes by +61 meV when squeezed and by −59 meV when stretched, so its dE/d ln V is −3.01 eV and its dE/dP is 14.8 meV per GPa."]}, "run_times": {"this_property": ["r²SCAN relaxation in a fixed cell, 5 runs (10 atoms, 7×7×7 k-mesh): from 6 s (2 steps) to 14 s (5 steps) on 16 vCPUs (AMD EPYC), summing to 58 s.", "r²SCAN single point with band energies, 3 runs (10 atoms, 98 k-points): from 11 s (bands at 43 k-points) to 15 s (bands at 53 k-points) on 4 vCPUs (AMD EPYC), summing to 40 s.", "Together these used 18 vCPU-minutes."]}}